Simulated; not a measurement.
{"formula": "YZrCo2", "space_group": "P4/mmm", "property": "relaxed structure and formation energy", "method": {"name": "r²SCAN", "program": "dft", "known_error": "On magnetic metals in our tests, it missed measured formation enthalpies by 0.08 eV per atom and volumes by 2% on average. Its competing phases and elements may have used any of our builds. Put on one zero, their energies agreed within 0.13 meV per atom in nine of ten, but about one magnetic run in fifty ended in another state."}, "notes": ["A learned potential took the relaxation's first steps, and DFT finished it. No distortion of lower symmetry was looked for, except any that an order of spins or orbitals brings, so the crystal may be unstable against one.", "The hull is built from a list of measured and predicted phases of these elements, in the same method. Most of those were relaxed by a learned potential and then loosely by DFT, which in a few left the potential's cell as it was.", "In our tests the cohesive energies of 22 transition metals missed by 0.4 eV per atom on average, and a compound carries its elements' errors in proportion.", "The states at the Fermi level are averaged over about 0.1 eV.", "The formation energy is relative to hcp Y (ferromagnetic in r²SCAN, unlike the real metal; the moments lower that metal by about 40 meV per Y atom), ω-Zr (lower in r²SCAN than its usual form) and ferromagnetic fcc Co (lower in r²SCAN than its usual form).", "r²SCAN puts the magnetic metals Cr, Fe and Co too low in energy beside many of their compounds, so one that has been made can seem unstable, most of all where that element is among its competing phases. In our tests, the formation energies of CoSb, Co₂P, Zr₂Co, HfCo₂, FeGe, FeSi and Cr₃Si lay about 0.1 to 0.2 eV per atom above measured ones, but those of Pt's alloys with Cr or Fe (CrPt₃, FePt, FePt₃ and Fe₃Pt) lay about as far below.", "r²SCAN can give a metal moments that are too large, or that the real one lacks, and can choose the wrong order."], "structure": {"cell": {"a": 3.262, "c": 6.738}, "sites": [["Y", "1a", 0, 0, 0], ["Zr", "1b", 0, 0, 0.5], ["Co", "2h", 0.5, 0.5, 0.2826]], "relaxed_in": "r²SCAN", "before_relaxation": {"source": "a calculated one from the Alexandria database", "space_group": "P4/mmm", "cell": {"a": 3.244, "c": 6.632}, "sites": [["Y", "1a", 0, 0, 0], ["Zr", "1b", 0, 0, 0.5], ["Co", "2h", 0.5, 0.5, 0.2801]]}}, "values": {"formation_energy_eV_per_atom": -0.228, "energy_above_hull_meV_per_atom": 0, "cohesive_energy_eV_per_atom": 5.04, "band_gap_eV": 0.0, "states_at_fermi_level_per_eV_per_atom": 0.46, "unenhanced_sommerfeld_coefficient_mJ_per_K2_per_mol_of_atoms": 1.09, "density_g_per_cm3": 6.9, "volume_Å3_per_atom": 17.93, "magnetic_order": "antiferromagnetic", "kind_of_order_is_decided_in_this_method": true, "net_moment_μB_per_formula_unit": 0.0, "dimensions_of_bonding": 3, "is_polar": false, "nearest_neighbours_Å": {"Zr–Co": 2.73, "Y–Co": 2.99}, "neighbours": {"Y": "8 Co at 2.99 Å, 4 Y at 3.26 Å and 2 Zr at 3.37 Å", "Zr": "8 Co at 2.73 Å, 4 Zr at 3.26 Å and 2 Y at 3.37 Å", "Co": "4 Zr at 2.73 Å, 5 Co (1 at 2.93 and 4 at 3.26 Å) and 4 Y at 2.99 Å"}, "lowest_mixture_of_other_formulas": [{"formula": "YCo", "space_group": "R-3m", "share_of_atoms": 0.5, "formation_energy_eV_per_atom": -0.116, "structure_is_from": "the Materials Project"}, {"formula": "ZrCo", "space_group": "Pm-3m", "share_of_atoms": 0.5, "formation_energy_eV_per_atom": -0.318, "structure_is_from": "the Materials Project"}], "energy_above_that_mixture_meV_per_atom": -11}, "notes_on_the_results": {"notes": ["Another structure of this formula, one built by analogy with a form of TmZrCo₂, in space group Fm-3m, lies 57 meV per atom above the crystal."]}, "run_times": {"relaxation_and_ground_state": ["The learned potential PET-OMat, first guess at the structure, which DFT may not use (4 atoms): 7 s on 4 vCPUs (Intel Xeon).", "r²SCAN single point, 2 runs (4 atoms, spin-polarised): 7 s (128 k-points) and 10 s (432 k-points, light settings) on 4 vCPUs (AMD EPYC).", "r²SCAN relaxation (4 atoms, 512 k-points, spin-polarised, 6 steps): 13 s on 4 vCPUs (AMD EPYC).", "r²SCAN relaxation, 4 runs (spin-polarised): from 8 s (8 atoms, 256 k-points, 6 steps) to 11 s (4 atoms, 3,072 k-points, 3 steps) on 16 vCPUs (AMD EPYC), summing to 38 s.", "r²SCAN single point, 15 runs (light settings): from 7 s (4 atoms, 486 k-points, spin-polarised) to 25 s (8 atoms, 256 k-points, spin-polarised) on 4 vCPUs, summing to 3.8 min.", "r²SCAN single point (8 atoms, 1,536 k-points, spin-polarised): 16 s on 16 vCPUs (AMD EPYC).", "r²SCAN single point with band energies (8 atoms, 1,536 k-points, bands at 169 k-points, spin-polarised): 20 s on 16 vCPUs (AMD EPYC).", "Together these used 37 vCPU-minutes."]}}